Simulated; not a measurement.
{"formula": "La2YPdPt2Sn3", "space_group": "Amm2", "property": "plasma frequency and Fermi velocity", "method": {"name": "r²SCAN", "program": "The DFT code and BoltzTraP2 26.3.1", "known_error": "In our tests on 28 metals, its plasma frequencies missed the measured ones by 13% in the median and were mostly too high, most of all in the magnets Fe and FeSn, at 1.7 and 2.6 times the measured."}, "notes": ["BoltzTraP2 interpolated the bands from 175 irreducible k-points. The sums over the Fermi surface are at 300 K, without spin–orbit coupling. The plasma frequency is Drude's, unscreened. All electrons are taken to have one mean free path λ, which isn't calculated. Correlations that make electrons heavier are left out."], "structure": {"cell": {"a": 4.15, "b": 13.218, "c": 7.629}, "sites": [["La", "4d", 0, 0.2072, 0], ["Y", "2a", 0, 0, 0.381], ["Pd", "2a", 0, 0, 0.7842], ["Pt", "4e", 0.5, 0.1612, 0.2936], ["Sn", "2b", 0.5, 0, 0.045], ["Sn", "4e", 0.5, 0.1227, 0.6628]], "relaxed_in": "r²SCAN", "starting_structure": "a calculated one from the Open Quantum Materials Database"}, "values": {"plasma_frequency_eV": 2.61, "rms_fermi_velocity_1e5_m_per_s": 4.25, "resistivity_times_mean_free_path_1e-16_ohm_m2": 32.0, "lowest_plasma_frequency_eV": 2.08, "highest_plasma_frequency_eV": 3.21, "resistivity_times_mean_free_path_along_best_axis_1e-16_ohm_m2": 20.6, "resistivity_times_mean_free_path_along_worst_axis_1e-16_ohm_m2": 50.5}, "ground_state": {"method": "r²SCAN", "program": "dft", "energy_above_hull_meV_per_atom": 12, "magnetic_order": "none"}, "notes_on_the_results": {"notes": ["The plasma frequency is 3.21 eV along a, 2.40 along c and 2.08 along b, with a root mean square of 2.61. On their own k-mesh, these sums have 0.34 states per eV and atom at the Fermi level.", "The resistivity times λ is 20.6 × 10⁻¹⁶ Ω m² along a, 39.5 along c and 50.5 along b, with a harmonic mean of 32.0."]}, "run_times": {"this_property": ["r²SCAN single point with band energies (9 atoms, 210 k-points, bands at 70 k-points): 32 s on 4 vCPUs (AMD EPYC).", "r²SCAN single point with band energies, 2 runs (9 atoms, 210 k-points): 20 s (bands at 175 k-points) and 35 s (bands at 320 k-points) on 16 vCPUs (AMD EPYC).", "BoltzTraP2, band interpolation and Boltzmann transport, 2 runs (9 atoms, 7 bands): 5 s (70 irreducible k-points) and 5 s (175 irreducible k-points) on 4 vCPUs (AMD EPYC).", "Together these used 17 vCPU-minutes."]}}